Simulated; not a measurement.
{"formula": "YHf2Cu4Si4", "space_group": "Immm", "property": "electric field gradients and quadrupole couplings", "method": {"name": "r²SCAN", "program": "dft", "known_error": "In our tests on 74 crystals, 83 quadrupole couplings of various elements lay typically 10% from the measured ones, and within 25% four times in five, though small ones can be far off."}, "notes": ["The gradients are for atoms at rest. Vzz is the tensor's principal value of largest size. A coupling is the size of eQVzz/h, for the isotope's tabulated quadrupole moment Q (Stone, IAEA, INDC(NDS)-0833, 2021). A site's number counts its element's sites in the structure's order.", "Spin–orbit coupling is left out, which can move the gradients at and beside Hf. In our tests it moved some heavy elements' by next to nothing, and Bi's in Bi₂Se₃ by over half."], "caution": "Some of these results are doubtful; see the notes after them.", "structure": {"cell": {"a": 3.923, "b": 6.514, "c": 13.085}, "sites": [["Y", "2a", 0, 0, 0], ["Hf", "4j", 0.5, 0, 0.376], ["Cu", "8l", 0, 0.3071, 0.328], ["Si", "4h", 0, 0.1822, 0.5], ["Si", "4i", 0, 0, 0.2206]], "relaxed_in": "r²SCAN", "starting_structure": "a calculated one from the Open Quantum Materials Database"}, "values": {"sites": {"Y": {"Vzz_1e21_V_per_m2": 1.01, "asymmetry": 0.52}, "Hf": {"Vzz_1e21_V_per_m2": 9.03, "asymmetry": 0.49, "isotope": "177Hf", "quadrupole_coupling_size_MHz": 736, "highest_NQR_line_MHz": 154}, "Cu": {"Vzz_1e21_V_per_m2": -1.28, "asymmetry": 0.84, "Vzz_axis": "towards a neighbouring Cu", "isotope": "63Cu", "quadrupole_coupling_size_MHz": 6.83, "highest_NQR_line_MHz": 3.8}, "Si1": {"Vzz_1e21_V_per_m2": 1.19, "asymmetry": 0.69}, "Si2": {"Vzz_1e21_V_per_m2": 3.2, "asymmetry": 0.41}}}, "ground_state": {"method": "r²SCAN", "program": "dft", "energy_above_hull_meV_per_atom": 52, "magnetic_order": "none"}, "notes_on_the_results": {"notes": ["By Löwdin's projections, Cu's d orbitals hold 9.68 electrons, and dxy + dx²−y² − (dxz + dyz)/2 − dz² is +0.02, with z along the axis of Vzz. These counts move charge from anions to cations, so they compare only between sites with like neighbours, and to about 0.03 electron. A positive imbalance makes Vzz more positive, but uneven p orbitals, which aren't counted, often outweigh it.", "At Y, Hf, Si1 and Si2, a coarser mesh of k-points may change the gradient by up to a quarter, or by 0.04 × 10²¹ V/m² where it is small.", "Where the asymmetry is near 1, Vzz's sign and axis say little."]}, "run_times": {"this_property": ["r²SCAN single point with electric field gradients (11 atoms, 1,080 k-points): 22 s on 16 vCPUs (Intel Xeon).", "r²SCAN single point with electric field gradients (11 atoms, 540 k-points): 41 s on 4 vCPUs (Intel Xeon).", "r²SCAN single point (11 atoms, 540 k-points): 98 s on 4 vCPUs (Intel Xeon).", "Together these used 15 vCPU-minutes."]}}